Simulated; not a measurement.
{"formula": "CaPb2As2", "space_group": "R-3m", "property": "electric field gradients and quadrupole couplings", "method": {"name": "r²SCAN+rVV10", "program": "dft", "known_error": "In our tests on 74 crystals, 83 quadrupole couplings of various elements lay typically 10% from the measured ones, and within 25% four times in five, though small ones can be far off."}, "notes": ["The gradients are for atoms at rest. Vzz is the tensor's principal value of largest size. A coupling is the size of eQVzz/h, for the isotope's tabulated quadrupole moment Q (Stone, IAEA, INDC(NDS)-0833, 2021).", "Spin–orbit coupling is left out, which can move the gradients at and beside Pb. In our tests it moved some heavy elements' by next to nothing, and Bi's in Bi₂Se₃ by over half.", "We haven't compared a gradient at Pb with measurement, so the known error doesn't cover it.", "The remaining notes are on the crystal's structure and ground state.", "The ground state's two gaps alone don't show whether spin–orbit coupling has inverted the bands."], "caution": "Some of these results are doubtful; see the notes after them.", "values": {"sites": {"Ca": {"Vzz_1e21_V_per_m2": 0.36, "asymmetry": 0.0, "isotope": "43Ca", "quadrupole_coupling_size_MHz": 0.357, "highest_NQR_line_MHz": 0.077}, "Pb": {"Vzz_1e21_V_per_m2": -11.2, "asymmetry": 0.0}, "As": {"Vzz_1e21_V_per_m2": -3.78, "asymmetry": 0.0, "Vzz_axis": "along c", "isotope": "75As", "quadrupole_coupling_size_MHz": 28.4, "highest_NQR_line_MHz": 14.2}}}, "structure": {"cell": {"a": 4.215, "c": 27.706}, "sites": [["Ca", "3a", 0, 0, 0], ["Pb", "6c", 0, 0, 0.2164], ["As", "6c", 0, 0, 0.3971]], "relaxed_in": "r²SCAN+rVV10", "starting_structure": "a calculated one from the Alexandria database"}, "ground_state": {"method": "r²SCAN+rVV10", "program": "dft", "energy_above_hull_meV_per_atom": 0, "magnetic_order": "none"}, "notes_on_the_results": {"notes": ["By Löwdin's projections, As's p orbital along the axis of Vzz holds 1.35 electrons, and the two across it 1.27 each on average. These counts move charge from anions to cations, so they compare only between sites with like neighbours, and to about 0.03 electron. In our tests an imbalance of under 0.2 electron followed the gradient poorly.", "At Ca and Pb, a coarser mesh of k-points may change the gradient by up to a quarter, or by 0.04 × 10²¹ V/m² where it is small.", "The remaining notes are on the crystal's structure and ground state.", "The ground state's bands, in r²SCAN+rVV10, touch or overlap only slightly, and that functional can close a real gap."]}, "run_times": {"this_property": ["r²SCAN+rVV10 single point with electric field gradients (5 atoms, 3,267 k-points): 10 s on 16 vCPUs (Intel Xeon).", "r²SCAN+rVV10 single point with electric field gradients (5 atoms, 1,350 k-points): 26 s on 4 vCPUs (Intel Xeon).", "r²SCAN+rVV10 single point (5 atoms, 722 k-points): 25 s on 4 vCPUs (Intel Xeon).", "Together these used 6.1 vCPU-minutes."]}}